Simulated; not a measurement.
{"formula": "Sr3SnN", "space_group": "P-1", "property": "orbital make-up of the electronic states", "method": {"name": "r²SCAN+rVV10, with Löwdin's projections of the states", "program": "our DFT code", "known_error": "In our tests on 61 crystals, our DFT code and VASP agreed within 0.05 eV on a centre and 1 point on a share nine times in ten, but another choice of orbitals often changes a share by 10 to 60% of itself, and typically moves a centre by 0.1 eV, or by 0.3 for an early metal's d and 0.7 for a metal's p."}, "notes": ["Our DFT code projects the states on free atoms' orbitals, made orthogonal by Löwdin's method, and our own script averages over energy, so counts and shares are approximate.", "A shell's centre is the mean energy of the middle 80% of its filled states, over all its element's atoms, and its marks are the means around their 10% and 90% points. Its count includes its share of the bonds, so a formally empty shell has one too.", "What a shell has below the lowest energy that is counted, as in the 2s bands of N, O and F, is left out, so its count can be short.", "Energies are from the valence-band top, and states are counted down to −12 eV, or −17 for Sn 5s. A shell may have gaps between its marks, so its centre is a mean and needn't be a level. Weight in a distant band can pull a mark far out, and the centre too.", "The shares of the highest filled and the lowest empty state are means over any states that are degenerate with them. Those within 0.3 eV can differ, since a flatter band nearby can outweigh that state.", "The rest of the states lies in shells that aren't named, such as most elements' outer s, or in no orbital, as between the atoms. Most metals' empty p shells aren't projected on, so their neighbours' counts and shares take in part of that weight.", "The empty d shell of Sr is projected on for the shares, and not for the counts.", "The d shell of Sr is wide enough to take in part of the neighbours' states, so its weight in the filled states can be too high.", "These states are calculated without spin–orbit coupling, which would split Sn 5p."], "caution": "The crystal's structure or ground state is in some doubt; see the notes after the results.", "structure": {"cell": {"a": 5.871, "b": 6.95, "c": 7.594, "alpha": 90.5, "beta": 87.55, "gamma": 73.93}, "sites": [["Sr", "2i", 0.1295, 0.4142, 0.3059], ["Sr", "2i", 0.2216, 0.167, 0.8707], ["Sr", "2i", 0.2814, 0.8559, 0.4526], ["Sn", "2i", 0.3301, 0.6714, 0.9211], ["N", "2i", 0.1145, 0.2101, 0.5634]], "relaxed_in": "r²SCAN+rVV10", "starting_structure": "a calculated one from the Alexandria database"}, "values": {"filled_shells": {"Sn 5s": {"electrons_per_atom": 1.6, "centre_eV": -6.75, "lower_mark_eV": -7.8, "upper_mark_eV": -5.1}, "Sn 5p": {"electrons_per_atom": 4.0, "centre_eV": -1.34, "lower_mark_eV": -2.9, "upper_mark_eV": -0.4}, "N 2p": {"electrons_per_atom": 4.8, "centre_eV": -1.72, "lower_mark_eV": -2.4, "upper_mark_eV": -1.2}}, "shares_within_0.3_eV_of_the_valence_band_top_percent": {"Sn 5p": 54, "Sr 4d": 33, "N 2p": 6, "the rest": 7}, "shares_within_0.3_eV_of_the_conduction_band_bottom_percent": {"Sr 4d": 65, "Sn 5p": 8, "N 2p": 4, "Sn 5s": 3, "the rest": 20}, "shares_of_the_highest_filled_state_percent": {"Sn 5p": 60, "Sr 4d": 27, "N 2p": 8, "the rest": 5}, "shares_of_the_lowest_empty_state_percent": {"Sr 4d": 76, "Sn 5p": 11, "Sn 5s": 2, "N 2p": 1, "the rest": 11}}, "ground_state": {"method": "r²SCAN+rVV10", "program": "our DFT code", "energy_above_hull_meV_per_atom": 87, "magnetic_order": "none"}, "notes_on_the_results": {"notes": ["The remaining notes are on the crystal's structure and ground state.", "Another structure of this formula, one from OQMD in space group Pm-3m, lies 76 meV per atom below the crystal.", "At its size, the gap in r²SCAN+rVV10 is typically 20 to 40% too narrow, by our tests, and can be under half the real one."]}, "run_times": {"this_property": ["Our DFT code, r²SCAN+rVV10 single point with density of states, 2 runs (10 atoms, 100 k-points, 720-point k-mesh for the density of states): 85 s to 1.7 min each on 16 vCPUs (Intel Xeon).", "Of these, the runs added for the analysis of the shells (methods run: r²SCAN+rVV10) used 23 vCPU-minutes.", "Of these, the runs added for the analysis of the band edges (methods run: r²SCAN+rVV10) used 27 vCPU-minutes.", "A calculation may also rest on runs that weren't added for it."]}}